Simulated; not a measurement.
{"formula": "C12H10B2N2O2", "space_group": "P2_1/c", "property": "band gap", "method": {"name": "HSE06, without phonons or spin–orbit coupling, but for the values that name the coupling", "program": "dft", "known_error": "In our tests on crystals of molecules or rare-gas atoms, HSE06's gap was 2 to 4.6 eV narrower than our G₀W₀'s and 3.8 narrower than one measured band gap, though 0.3 above one edge of absorption."}, "notes": ["Coordinates of k are in the reciprocal axes of the conventional cell."], "structure": {"cell": {"a": 9.035, "b": 6.368, "c": 10.691, "beta": 119.92}, "sites": [["C", "4e", 0.1211, 0.1903, 0.4252], ["C", "4e", 0.139, 0.2218, 0.3043], ["C", "4e", 0.1969, 0.0186, 0.5166], ["C", "4e", 0.2328, 0.0827, 0.2698], ["C", "4e", 0.2874, 0.6188, 0.9806], ["C", "4e", 0.3061, 0.5893, 0.8594], ["H", "4e", 0.0459, 0.1993, 0.9475], ["H", "4e", 0.0777, 0.1432, 0.7361], ["H", "4e", 0.1837, 0.5079, 0.1106], ["H", "4e", 0.248, 0.1066, 0.1764], ["H", "4e", 0.434, 0.7363, 0.277], ["B", "4e", 0.4443, 0.6117, 0.4754], ["O", "4e", 0.37, 0.7017, 0.5522], ["N", "4e", 0.4027, 0.7446, 0.3553]], "relaxed_in": "r²SCAN+rVV10", "starting_structure": "a measured one from the Crystallography Open Database"}, "values": {"band_gap_eV": 4.09, "gap_type": "direct", "valence_top_at": "zone-boundary point k = (0.5, 0, 0)", "conduction_bottom_at": "zone-boundary point k = (0.5, 0, 0)", "least_direct_gap_eV": 4.09, "band_gap_with_spin_orbit_eV": 4.09}, "ground_state": {"method": "r²SCAN+rVV10", "program": "dft", "energy_above_hull_meV_per_atom": 258, "band_gap_eV": 3.36, "magnetic_order": "none"}, "notes_on_the_results": {"notes": ["Spin–orbit coupling doesn't change the gap in r²SCAN on this structure, and so is taken not to change HSE06's."]}, "run_times": {"this_property": ["HSE06 single point with band energies (56 atoms, 12 k-points, bands at 7 k-points): 35 s on 16 vCPUs (Intel Xeon).", "r²SCAN single point, 2 runs (56 atoms): 11 s (24 k-points) and 25 s (72 k-points) on 16 vCPUs (Intel Xeon).", "r²SCAN single point with band energies, 2 runs (56 atoms, 24 k-points): 16 s (bands at 15 k-points) and 21 s (bands at 54 k-points) on 16 vCPUs (Intel Xeon).", "r²SCAN+SOC single point with band energies (56 atoms, 24 k-points, with a search for the band edges over many further k-points): 50 s on 16 vCPUs (Intel Xeon).", "Together these used 42 vCPU-minutes.", "Of these, the runs added for a study of the band edges with spin–orbit coupling (methods run: r²SCAN, r²SCAN+SOC) used 33 vCPU-minutes.", "A calculation may also rest on runs that weren't added for it."]}}